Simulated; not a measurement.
{"formula": "Na2ZnO2", "space_group": "P2_1/c", "property": "dielectric response", "method": {"name": "r²SCAN perturbation theory, at 0 K", "program": "dft", "known_error": "In our tests against measurements, in r²SCAN, electronic permittivities of main-group and closed-shell compounds were typically 4% too high (65 crystals), and static ones under 20 were 4% off (85, mostly measured at room temperature)."}, "notes": ["The indices and the reflectance, at normal incidence, hold well below the gap and above the vibrations, and the polarisability is by Clausius and Mossotti's relation. A single permittivity is a mean over directions, and the single index and the reflectance follow from the mean electronic permittivity. The principal indices are listed lowest first, and the birefringence is their spread.", "Tensors have x along a and y in the plane of a and b, and a Born tensor is that of the atom at its site's listed position, with a row for each direction of the field. An element's sites are numbered in the structure's order.", "The listed frequencies are harmonic, at Γ and transverse, with each degenerate set given once. Stability away from Γ wasn't calculated.", "The remaining notes are on the crystal's structure and ground state.", "The gap of an oxide of Zn, Cd, In or tetravalent Sn in r²SCAN is often half the real one."], "caution": "The crystal's structure or ground state is in some doubt; see the notes after the results.", "structure": {"cell": {"a": 7.701, "b": 5.951, "c": 5.67, "beta": 95.09}, "sites": [["Na", "4e", 0.0271, 0.2422, 0.0082], ["Na", "4e", 0.3256, 0.6472, 0.9333], ["Zn", "4e", 0.3647, 0.108, 0.8566], ["O", "4e", 0.1489, 0.5345, 0.2529], ["O", "4e", 0.4395, 0.1208, 0.2017]], "relaxed_in": "r²SCAN", "starting_structure": "a calculated one from the Materials Project"}, "values": {"static_permittivity": 8.86, "electronic_permittivity": 3.27, "ionic_permittivity": 5.59, "refractive_index": 1.81, "principal_refractive_indices": [1.789, 1.813, 1.826], "birefringence": 0.037, "reflectance_below_the_gap": 0.083, "electronic_polarisability_Å3_per_formula_unit": 6.66, "static_permittivity_tensor": [[9.16, 0, 1.22], [0, 8.37, 0], [1.22, 0, 9.05]], "electronic_permittivity_tensor": [[3.28, 0, 0.07], [0, 3.29, 0], [0.07, 0, 3.26]], "born_charges_e": [{"site": "Na1", "mean": 1.0, "tensor": [[1.14, -0.02, 0.02], [-0.02, 0.93, -0.06], [0.01, 0, 0.93]]}, {"site": "Na2", "mean": 1.01, "tensor": [[0.93, 0.02, 0.02], [0.01, 1.06, -0.04], [0.02, 0, 1.03]]}, {"site": "Zn", "mean": 1.86, "tensor": [[1.75, 0.17, 0.1], [0.06, 1.9, -0.08], [0.14, -0.31, 1.92]]}, {"site": "O1", "mean": -1.85, "tensor": [[-2.17, 0.3, -0.2], [0.17, -1.72, 0.04], [-0.17, 0.01, -1.65]]}, {"site": "O2", "mean": -2.02, "tensor": [[-1.64, 0.34, 0.06], [0.54, -2.18, -0.42], [0.01, -0.32, -2.23]]}], "infrared_active_frequencies_cm-1": [106, 108, 118, 120, 141, 142, 159, 173, 188, 200, 217, 237, 246, 257, 263, 272, 287, 290, 291, 305, 359, 385, 401, 489, 502, 522, 562], "permittivity_that_each_adds": [0.0, 0.08, 0.05, 0.66, 0.02, 0.0, 0.08, 0.39, 0.0, 0.01, 0.38, 0.08, 0.37, 0.01, 0.14, 0.96, 0.16, 0.19, 0.47, 0.2, 0.33, 0.31, 0.22, 0.15, 0.24, 0.03, 0.05], "other_optical_frequencies_cm-1": [93, 105, 107, 133, 143, 154, 158, 164, 172, 191, 214, 222, 225, 238, 245, 247, 253, 258, 271, 279, 282, 296, 307, 321, 375, 437, 514, 516, 573, 607], "highest_polar_longitudinal_frequency_cm-1": 595}, "ground_state": {"method": "r²SCAN", "program": "dft", "energy_above_hull_meV_per_atom": 0, "magnetic_order": "none"}, "notes_on_the_results": {"notes": ["Of the 5.59 that the ions add to the mean permittivity, 0.96 comes from the vibration at 272 cm⁻¹ (kinetic energy 71% O and 29% Na), 0.66 from that at 120 cm⁻¹ (64% Na and 30% Zn) and 0.47 from that at 291 cm⁻¹ (84% O). The polar vibrations' mean frequency, weighted by what each adds and taken over inverse squares, is 216 cm⁻¹. That leaves out those under 118 cm⁻¹, which together add only 0.08.", "The lowest optical vibration's kinetic energy is 49% Zn and 43% Na, and the highest one's 98% O.", "The structure's symmetry forbids piezoelectricity.", "The remaining notes are on the crystal's structure and ground state.", "Learned potentials relaxed some other structures of this formula and put them higher, and DFT didn't calculate them, so one may still be lower."]}, "run_times": {"this_property": ["r²SCAN DFPT Γ-point phonons, permittivity and Born charges with their ground state (20 atoms, 60 k-points, further k-points of its own for the field's response): 66 s on 16 vCPUs (Intel Xeon)."]}}